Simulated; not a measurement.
{"formula": "Co3NiSi8", "space_group": "Pm-3m", "property": "core-level shift in X-ray photoemission", "of": {"line": "Co 2p", "reference": "CoTe₂, in space group 164"}, "method": {"name": "r²SCAN without spin–orbit coupling, with a core electron lifted to the Fermi level on one atom in a supercell of 48 atoms, and the valence electrons relaxed (ΔSCF). Our own script subtracts the reference crystal's result", "program": "VASP 6.6.1", "known_error": "In our tests on 43 lines of metals it missed the measured shifts by 0.3 eV on average, and Pd's and Pt's in intermetallics were about 0.6 too high."}, "notes": ["A positive shift is a higher binding energy than the reference's. The initial-state part is from the level's depth in the ground state, and the screening part is positive where the hole is screened less well than in the reference. Satellites, vibrations and surfaces are left out.", "The level's depth is from the crystal's own cell, and the screening part from two runs of the supercell with the same settings, with the hole and without. There the hole's atom is a species of its own, and the others may have softer PAW files.", "The reference was calculated at its structure as relaxed in r²SCAN+rVV10."], "structure": {"cell": {"a": 5.324}, "sites": [["Co", "3c", 0, 0.5, 0.5], ["Ni", "1a", 0, 0, 0], ["Si", "8g", 0.2521, 0.2521, 0.2521]], "relaxed_in": "r²SCAN", "starting_structure": "an ordered model of a disordered alloy, made by putting other elements into a structure from the Materials Project or the Crystallography Open Database and relaxing it with the learned potential PET-OMat"}, "values": {"binding_energy_from_the_fermi_level_eV": 778.61, "binding_energy_shift_eV": 0.55, "initial_state_part_eV": 0.41, "screening_part_eV": 0.14, "counted_from": "the Fermi level", "reference_counted_from": "the Fermi level"}, "ground_state": {"method": "r²SCAN", "program": "our DFT code", "energy_above_hull_meV_per_atom": 0, "magnetic_order": "none"}, "run_times": {"this_property": ["VASP, r²SCAN ground state with its core levels, 2 runs: 1.9 min (3 atoms, 3,600 k-points) and 1.9 min (12 atoms, 686 k-points) on 16 vCPUs (AMD EPYC).", "VASP, r²SCAN ΔSCF core-level binding energy from a ground state and a core-hole run, 2 runs: 6.0 min (48 atoms, 32 k-points) and 18 min (54 atoms, 25 k-points) on 16 vCPUs.", "Together these used 7.5 vCPU-hours.", "Its runs, timed or not, include those on its reference."]}}